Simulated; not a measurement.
{"formula": "CeFeGe3", "space_group": "I4mm", "property": "magnetic ordering temperature, exchange couplings and magnons", "method": {"name": "r²SCAN linear response, with a classical Monte Carlo", "program": "The DFT code and UppASD 6.0.2"}, "notes": ["The spins are turned slightly, with all the electrons free to relax, and the energy is mapped on E = −Σ J e·e over pairs of unit vectors, so a positive J favours parallel spins.", "The response is on a k-mesh of 1,024 points, with 62 empty bands and a smearing of 0.1 eV.", "The Curie–Weiss temperature is much rougher than an ordering temperature, and can have the wrong sign where couplings compete.", "The remaining notes are on the crystal's structure and ground state.", "r²SCAN leaves the 4f electron of trivalent Ce at the Fermi level, which can make an insulator a metal. A partly filled 4f shell has several states in r²SCAN, and a calculation can end in one that is up to 0.1 eV per atom above the lowest. r²SCAN puts the magnetic metals Cr, Fe and Co too low in energy beside many of their compounds, so one that has been made can seem unstable, most of all where that element is among its competing phases.", "r²SCAN can give a metal moments that are too large, or that the real one lacks, and can choose the wrong order."], "values": {"curie_temperature_K": null}, "structure": {"cell": {"a": 4.32, "c": 9.945}, "sites": [["Ce", "2a", 0, 0, 0], ["Fe", "2a", 0, 0, 0.3273], ["Ge", "2a", 0, 0, 0.5559], ["Ge", "4b", 0, 0.5, 0.2372]], "relaxed_in": "r²SCAN", "starting_structure": "a calculated one from the Materials Project"}, "measured": ["Measurements find no magnetic order (quoted by Smidman et al., arXiv:1502.01231, 2015).", "The measured Weiss temperature is −92 K, on a polycrystal (quoted by Kawai, thesis, 2008).", "A measured Weiss temperature is the intercept of a fit, and depends on the range that is fitted and on the crystal field as well as on the exchange."], "ground_state": {"method": "r²SCAN", "program": "dft", "energy_above_hull_meV_per_atom": 18, "magnetic_order": "ferrimagnetic"}, "notes_on_the_results": {"notes": ["Because of the f moments of Ce, none of the figures below is given as a value.", "In this calculation it is a metal. Its spins are Fe 1.43 μB, within atomic spheres. The moment on Ce (0.95 μB) counts as induced, and not as a spin. Spin–orbit coupling is left out, and the functional describes the f moments of Ce badly, so what follows may be far from the truth.", "The chief couplings in meV, each with the first atom's number of such neighbours: Fe–Fe −3.2 (4 at 4.32 Å), +9.4 (8 at 5.84 Å), +1.1 (4 at 6.11 Å), +0.39 (8 at 9.66 Å), +1.3 (8 at 10.84 Å). They are chosen by strength, number and nearness, and the strongest left out is Fe–Fe −0.6 (2 at 9.95 Å).", "All of one atom's couplings add up to: Fe +72.4 meV. The model fades them out between 7 and 14 Å, and each sum is of the faded ones, though the chief couplings are given whole.", "In the model this order is stable against every small turn, so no spiral, canting or other order lies lower.", "In a classical Monte Carlo (UppASD) it orders at 223 K, against 280 K in mean field. The Curie–Weiss temperature is +280 K.", "Magnons, by UppASD's linear spin-wave theory without anisotropy: their band is 215 meV wide, and the stiffness D of ħω = Dq² is 6690 meV Å², the geometric mean of three principal values that run from 3900 to 19000. That is an exchange stiffness A of 3.3 pJ/m. The stiffness is for the crystal's own net moment, which is 0.08 times the sum of the model's spins. With the two so far apart, neither stiffness is given as a value. The higher magnons would be broadened by the electrons' spin flips."]}, "run_times": {"this_property": ["r²SCAN single point (5 atoms, 147 k-points, spin-polarised, light settings): 20 s on 4 vCPUs (AMD EPYC).", "r²SCAN single point with exchange couplings (5 atoms, 1,024 k-points, spin-polarised): 6.2 min on 16 vCPUs (AMD EPYC).", "UppASD, classical Heisenberg Monte Carlo temperature scan with the model's ground state and spin waves (1 spin and 71 couplings per cell, supercells of some thousands of spins): 27 s on 16 vCPUs (AMD EPYC).", "Together these used 1.8 vCPU-hours."]}}